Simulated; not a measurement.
{"formula": "Ni3Sn(PO4)4", "space_group": "Pm", "property": "magnetic moments under pressure", "method": {"name": "r²SCAN+U (U = 2.4 eV on Ni), from cells of slightly less and more volume with the shape and atoms relaxed, at 0 K", "program": "dft", "known_error": "In our tests of r²SCAN on three strongly magnetic metals, the net moment's fall with pressure was within 12% of the measured one in two of them, but three times too small in YFe₂, and in 29 crystals whose d ln m/d ln V was 1 or more, another meta-GGA found no magnetic order in half, and typically differed by a factor of two in the rest."}, "notes": ["The values leave out spin–orbit coupling.", "The remaining notes are on the crystal's structure and ground state.", "r²SCAN+U can choose the wrong magnetic order, or give one to a crystal that really has none."], "caution": "The crystal's structure or ground state is in some doubt; see the notes after the results.", "values": {"log_moment_slope_with_log_volume": 0.86, "hydrostatic_bulk_modulus_GPa": 63.6}, "structure": {"cell": {"a": 4.767, "b": 5.743, "c": 9.725, "beta": 90.31}, "sites": [["Ni", "1a", 0, 0, 0], ["Ni", "1a", 0.3618, 0, 0.5012], ["Ni", "1b", 0.5039, 0.5, 0.9535], ["Sn", "1b", 0.8695, 0.5, 0.4491], ["P", "1a", 0.5467, 0, 0.821], ["P", "1a", 0.8175, 0, 0.3088], ["P", "1b", 0.0533, 0.5, 0.128], ["P", "1b", 0.3084, 0.5, 0.6439], ["O", "1a", 0.1265, 0, 0.3377], ["O", "1a", 0.2291, 0, 0.8401], ["O", "1a", 0.5964, 0, 0.6673], ["O", "1a", 0.7536, 0, 0.1565], ["O", "1b", 0.1179, 0.5, 0.2836], ["O", "1b", 0.259, 0.5, 0.7964], ["O", "1b", 0.6211, 0.5, 0.6141], ["O", "1b", 0.7356, 0.5, 0.1135], ["O", "2c", 0.1549, 0.2939, 0.5673], ["O", "2c", 0.2024, 0.2906, 0.0587], ["O", "2c", 0.6629, 0.2084, 0.3838], ["O", "2c", 0.6989, 0.2084, 0.893]], "relaxed_in": "r²SCAN+U (U = 2.4 eV on Ni)", "starting_structure": "a calculated one from the Alexandria database"}, "ground_state": {"method": "r²SCAN+U", "program": "dft", "energy_above_hull_meV_per_atom": 98, "magnetic_order": "ferromagnetic", "kind_of_order_is_decided_in_this_method": false}, "notes_on_the_results": {"notes": ["With 2% less and more volume (steps of 0.02 in ln V), and the shape and atoms relaxed, in the same magnetic order, the pressure changes by +1.34 and −1.21 GPa, which is a bulk modulus of 63.6 GPa. Each 1% of volume changes a by 0.33%, b by 0.34% and c by 0.33%, and the angles too.", "The integral of the spin density's size, which is 0.25 μB per atom, changes by −1.69% when squeezed and by +1.73% when stretched, so d ln m/d ln V is 0.86. The net moment doesn't change.", "The remaining notes are on the crystal's structure and ground state.", "The magnetic order is undecided, since the lowest states are too close to rank with confidence.", "The ground state's Fermi level lies about 0.5 eV below a gap of about 2.4 eV, with 2 holes between them for every 24 atoms.", "The crystal comes out as a metal with its U, which suits insulators: a U favours moments, and an order of charges or orbitals that would open a gap can be missed."]}, "run_times": {"this_property": ["r²SCAN+U relaxation in a fixed cell, 7 runs (24 atoms, 336 k-points, spin-polarised): from 3.4 min (4 steps) to 9.0 min (6 steps) on 16 vCPUs (Intel Xeon), summing to 43 min."]}}